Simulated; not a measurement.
{"formula": "SrSb2O4", "space_group": "C2/m", "property": "lattice thermal conductivity", "of": {"temperature_K": 300}, "method": {"name": "the phonons' Boltzmann equation with three-phonon, four-phonon and isotope scattering, and wave-like tunnelling between branches, on forces from r²SCAN+rVV10", "program": "The DFT code, phono3py 4.13 and FourPhonon 1.3, with our own scripts for the force constants", "known_error": "In our test of r²SCAN+rVV10 near 300 K on 14 crystals of layers or chains, and none of molecules, it was typically a factor of 1.4 from the measured value, and mostly too high."}, "notes": ["The crystal is taken as perfectly ordered, and any mixing of its elements on one kind of site, as in a solid solution, would usually lower the conductivity, and greatly if their masses differ widely.", "The conductivity is a mean over directions, for the perfect lattice as it is at 0 K, whether or not that survives to this temperature.", "The force constants were fitted to the forces in 100 randomly displaced supercells, with Born charges found by perturbation theory with r²SCAN.", "Across weak bonds the value is the least sure: in three layered crystals, other random supercells moved it by 11 to 24%, and the ratio of the best direction to the worst by up to 37%.", "The strongest bonds set the cubic forces' share, which says little of a loosely held atom.", "The carriers' medians are weighted by the heat that each mode carries, and that of the free path needn't be the product of the other two. These medians follow whichever modes still carry the heat, so more scattering can raise them.", "The carriers' speed along a direction is only its part that way, and the figures that name no direction are of the mean.", "Branches are counted from the lowest at each wavevector.", "The phonons' mesh has 546 wavevectors, and a listed mode's share of the heat is that of all its equivalent wavevectors together. The modes nearest Γ also stand for the longer waves that the mesh misses, so their shares, and those of the lowest frequencies, depend on the mesh.", "Tunnelling between branches is in the conductivity, and is left out of the shares of the heat and of the medians.", "An element's sites are numbered in the order in which the structure lists them.", "Wavevectors q are in the reciprocal axes of the conventional cell.", "The values leave out spin–orbit coupling.", "The remaining notes are on the crystal's structure and ground state.", "The gap in r²SCAN+rVV10 is typically 20 to 30% too narrow, by our tests."], "caution": "Some of these results are doubtful; see the notes after them.", "structure": {"cell": {"a": 19.33, "b": 4.161, "c": 6.302, "beta": 97.08}, "sites": [["Sr", "4i", 0.2437, 0, 0.2526], ["Sb", "4i", 0.0947, 0, 0.8582], ["Sb", "4i", 0.413, 0, 0.7183], ["O", "4i", 0.0986, 0, 0.1835], ["O", "4i", 0.1937, 0, 0.8608], ["O", "4i", 0.3163, 0, 0.605], ["O", "4i", 0.4044, 0, 0.0376]], "relaxed_in": "r²SCAN+rVV10", "starting_structure": "a guess, made by putting other elements into another crystal's structure, and relaxing or resizing it with learned potentials"}, "values": {"conductivity_W_per_m_K": 4.0, "conductivity_by_axis_W_per_m_K": {"a": 1.1, "b": 8.9, "c": 2.1}, "isotopically_pure_conductivity_W_per_m_K": 4.0, "conductivity_in_100_nm_grains_W_per_m_K": 3.1, "conductivity_by_axis_within_one_100_nm_grain_W_per_m_K": {"a": 0.77, "b": 7.1, "c": 1.4}, "frequency_below_which_heat_is_carried_in_100_nm_grains_cm-1": {"50%": 59, "90%": 383}, "percent_of_heat_by_the_lowest_three_branches_in_100_nm_grains": 55, "lattice_thermal_diffusivity_mm2_per_s": 2.1, "isochoric_heat_capacity_MJ_per_m3_K": 1.89, "heat_carriers": {"median_free_path_nm": 23, "median_speed_km_per_s": 2.2, "median_lifetime_ps": 9.4, "percent_of_heat_capacity_that_carries_half_the_heat": 2.1}, "heat_carriers_along_the_best_direction": {"median_speed_km_per_s": 2.4, "median_lifetime_ps": 7.0, "percent_of_heat_capacity_that_carries_half_the_heat": 2.1}, "heat_carriers_along_the_worst_direction": {"median_speed_km_per_s": 1.5, "median_lifetime_ps": 23, "percent_of_heat_capacity_that_carries_half_the_heat": 0.19}, "frequency_below_which_heat_is_carried_cm-1": {"50%": 46, "90%": 324}, "percent_of_heat_by_frequency_cm-1": {"0 to 50": 54, "50 to 100": 23, "100 to 150": 7, "150 to 200": 2, "200 to 250": 2, "250 to 300": 1, "300 to 350": 2, "350 to 400": 1, "400 to 450": 2, "450 to 500": 2, "over 500": 4}, "percent_of_heat_by_branch": {"1": 22, "2": 21, "3": 21, "4": 6, "5": 2, "6": 2, "7 to 42": 25}, "modes_that_carry_the_most_heat": [{"branch": 2, "at": "q = (0, 1/13, 0)", "equivalent_wavevectors": 2, "frequency_cm-1": 16, "speed_km_per_s": 2.6, "lifetime_ps": 130, "percent_of_heat": 2.5}, {"branch": 3, "at": "q = (0, 0, 1/7)", "equivalent_wavevectors": 2, "frequency_cm-1": 17, "speed_km_per_s": 2.2, "lifetime_ps": 140, "percent_of_heat": 2.5}, {"branch": 1, "at": "q = (1/3, 1/13, 0)", "equivalent_wavevectors": 4, "frequency_cm-1": 16, "speed_km_per_s": 2.4, "lifetime_ps": 56, "percent_of_heat": 1.6}, {"branch": 3, "at": "q = (1/3, 0, −1/7)", "equivalent_wavevectors": 2, "frequency_cm-1": 18, "speed_km_per_s": 2.1, "lifetime_ps": 92, "percent_of_heat": 1.3}, {"branch": 1, "at": "q = (0, 1/13, 0)", "equivalent_wavevectors": 2, "frequency_cm-1": 9, "speed_km_per_s": 2.5, "lifetime_ps": 73, "percent_of_heat": 1.3}, {"branch": 3, "at": "q = (1/3, 0, 0)", "equivalent_wavevectors": 2, "frequency_cm-1": 17, "speed_km_per_s": 2.7, "lifetime_ps": 60, "percent_of_heat": 1.2}, {"branch": 3, "at": "q = (0, 1/13, 1/7)", "equivalent_wavevectors": 4, "frequency_cm-1": 37, "speed_km_per_s": 4.0, "lifetime_ps": 12, "percent_of_heat": 1.1}, {"branch": 3, "at": "q = (1/3, 1/13, 0)", "equivalent_wavevectors": 4, "frequency_cm-1": 32, "speed_km_per_s": 4.5, "lifetime_ps": 10, "percent_of_heat": 1.1}], "heat_capacity_weighted_anharmonic_linewidth_percent_of_frequency": 3.2, "cubic_forces_at_classical_thermal_displacements_percent_of_harmonic": 16, "four_phonon_percent_of_heat_carrying_phonons_scattering": 7, "tunnelling_percent_of_conductivity": 8}, "ground_state": {"method": "r²SCAN+rVV10", "program": "dft", "energy_above_hull_meV_per_atom": 6, "magnetic_order": "none"}, "notes_on_the_results": {"notes": ["The conductivity would be 7% higher without four-phonon scattering, and 6% lower in the relaxation-time approximation.", "Our own correction for the longest sound waves, which phono3py's mesh samples poorly, gives 9% of the conductivity.", "The grains' walls are taken to scatter every phonon. The conductivity in grains includes 0.31 W/(m K) of tunnelling, which was calculated again with the walls' scattering added to the modes' widths. The values by axis within one grain include tunnelling.", "Tunnelling isn't calculated again for the mean values without four-phonon scattering and with one isotope of each element, but is held at 0.31 W/(m K).", "By the fitted force constants, the lowest optical mode at Γ is 38 cm⁻¹, with 83% of its kinetic energy on Sb (47% on Sb1 and 36% on Sb2) and 14% on O; and the lowest mode of the waves that double the cell, at the zone-boundary point q = (1, 0, 0), is 9 cm⁻¹, moving the atoms mostly along c, with 59% of its kinetic energy on Sb (31% on Sb1 and 28% on Sb2), 25% on Sr and 16% on O. Under 40 cm⁻¹ the fit can be off by tens of cm⁻¹, and can hide a weak instability. A mode can be low because its atoms are heavy, so these shares needn't show which atom is held most loosely.", "In its harmonic spectrum, by frozen waves, a mode at Γ or on the zone's boundary is too soft, beside the calculation's noise, to be sure of its frequency or that it's real.", "The remaining notes are on the crystal's structure and ground state.", "Learned potentials relaxed some other structures of this formula and put them higher, and DFT didn't calculate them, so one may still be lower."]}, "run_times": {"this_property": ["Drawing of randomly displaced supercells: 2 s on 4 vCPUs (AMD EPYC).", "r²SCAN+rVV10 single point, 104 runs: from 6 s (56 atoms, 3 k-points) to 18 s (70 atoms, 6 k-points) on 16 vCPUs (AMD EPYC), summing to 18 min.", "r²SCAN DFPT permittivity and Born charges with their ground state (14 atoms, 36 k-points, further k-points of its own for the field's response): 19 s on 16 vCPUs (AMD EPYC).", "phono3py and FourPhonon, phonon Boltzmann transport with three-phonon scattering and randomly sampled four-phonon processes, after a fit of force constants to given forces (14 atoms, 546 three-phonon q-points): 6.7 min on 16 vCPUs (AMD EPYC).", "Together these used 6.8 vCPU-hours."]}}